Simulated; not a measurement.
{"film": "amorphous In–Ga–Zn oxide (In:Ga:Zn = 1:3:6)", "defect": "an oxygen vacancy", "series": "Oxygen vacancies in amorphous In–Ga–Zn oxide (In:Ga:Zn = 1:3:6), from site to site", "method": "Plane-wave PAW DFT in our DFT code, at the one k-point (¼, ¼, ¼) and at the film's own fixed lattice. r²SCAN found the structures, with the middle of a smooth cutoff at 330 eV in the searches and then at 540 eV. HSE06, DD-PBE0 and HISS are single points at those structures, at 510 eV. DD-PBE0 has 1/ε∞ = 0.288 of exact exchange, by the film's calculated ε∞, and HISS is a double range-separated hybrid. An even number of electrons was relaxed without spin, and then tested for a lower magnetic state in r²SCAN, but in the hybrids only at saddles with a narrow gap. \"HSE06, relaxed\" is no single point, but has each structure converged again in HSE06. At each charge DFT relaxed starting structures about the site, and for a full shell that stayed there a learned potential proposed more. The lowest form at the site was taken, which needn't be the lowest in the cell. Where hops were searched, it then settled, step by step, into any lower minimum that it reaches with its electrons kept, either over less than 0.2 eV or, if that minimum is no hop away, by a way no higher than its lowest hop. Values are for the settled form unless they say otherwise. A vacancy lies at that O site of the perfect film which is left over when all O are matched to those by the least movement, so it can move while trapped electrons stay on some of the same metals. An ionised one often settles at another site, and its main level then includes that move. Annealing, which wasn't done, would let an ionised one find lower sites and the glass close up further about it, and so raise its levels. A formation energy has the Fermi level at the conduction edge, counts O from ½O₂ and H from ½H₂ at rest, and has Kumagai and Oba's correction for a charge's images. A level (q/q′) is the Fermi level at which those charges tie. Levels are counted from the same method's conduction edge in the perfect cell, with its atoms at rest, so a negative one is in the gap and a positive one in the band. That edge is at Γ, from a 2×2×2 mesh. Electrons that spread over more than a quarter of the atoms are the band's, and give no value. Atoms' shares and charges, lengths and harmonic wavenumbers are r²SCAN's. A free energy adds the ideal gas and three modes for each atom that comes or goes, and no other change in the film's vibrations or edges. To see whether the glass itself had relaxed, each full shell's form was undone, with any missing O put back in the best of up to 25 holes. A form one hop away wasn't, and may include such a gain. It's the end of one of the lowest few hops, and others may end lower. In, Ga and Zn count as bonded to O within 2.65, 2.35 and 2.5 Å, and to H within 2.45, 2.2 and 2.25. A bond to O is broken or made if it passes that by 0.15 Å on both sides. Coordinates are in Å from the O, the vacant site, the H or the middle of two H.", "film's_making": "The film is modelled by 8 cubic, periodic and stoichiometric cells of 154 atoms, with no surface and no hydrogen of their own. A learned potential cooled each from a melt, at 10 K/ps from 1,900 to 700 K, at no pressure. r²SCAN relaxed the cells to zero pressure, though a cube keeps a shear stress of about 1 GPa, and aged them: it put a vacancy (neutral, and +2) or a proton at each O, or a hydride beside each metal atom, relaxed, undid that and relaxed again, and kept any form that was over 0.04 eV lower with no O–O or metal–metal bond. A wider search can still find lower ones. A sputtered or ALD film isn't made so, and its structure may differ.", "known_errors": "At 34 sites r²SCAN's search was repeated with twice the effort and another seed. Of their 60 forms, 49 kept their energy within 0.05 eV. Seven came out lower, by up to 0.4 eV (about 30% of r²SCAN's gap), and four higher, by up to 0.75. Forms in five compositions were relaxed again in cells eight times as large, in r²SCAN at the lower cutoff and with no new search. Some bare vacancies then gave their electrons to the band, and fell by 0.4 to 1.5 eV (30% of r²SCAN's gap or more), so the small cell can hold forms that a film wouldn't. They were all three neutral ones whose filled level lay within 0.3 eV of the conduction edge, three of 13 from there to 0.7, and seven of nine at +1 within 0.6, but none of 13 deeper forms. With electrons kept at the defect, 39 levels moved by 0.05 eV (root mean square; 4% of that gap), and 81 formation energies by 0.06, but 20 others, in which more than five atoms move over 0.5 Å, by 0.18 (15%). At the same structures, 16 r²SCAN levels differed in VASP by 0.04 eV, and 40 formation energies by 0.07 (root mean squares; 3 and 5% of the gap). From each method's conduction edge, 29 levels lay on average 0.57 eV higher in r²SCAN than in the RPA with G₀W₀'s edge, and 0.40 higher in HSE06 (19 and 14% of G₀W₀'s gap). DD-PBE0's and HISS's differed from the RPA's by 2 and 5% of it (root mean squares), though their gaps are 17% wider. Where the ionised vacancy barely stays at its site, how far it settles depends on the search. ", "lab_check": "We found no measured thermodynamic level or formation energy of this defect in an amorphous film, so those and their trends with composition are unchecked. In crystalline ZnO, each method makes the vacancy deep, with no stable +1 charge, as is observed. Its filled level's depth there was 32% (1.0 eV) less than its absorption peak's energy in HSE06, which misses our bar of 0.8 eV, and 9 to 11% less in DD-PBE0 and HISS. With no bar set, 53 neutral vacancies' filled levels in amorphous InGaZnO₄ were compared with the mean optical depths of states in two sorts of transistor, which were put down to vacancies only by comparison with DFT. On average HSE06's were 17 and 31% too shallow, DD-PBE0's 36 and 13% too deep, and HISS's within 15%. HSE06's gap of amorphous InGaZnO₄ is 21% under measured ones, and DD-PBE0's and HISS's are 8 to 9% over.", "cell": {"atoms": "In7 Ga21 Zn42 O84", "side_Å": 12.38, "film's_density_g/cm³": 5.44}, "site": "cell 2, site 80 (InGaZn2), an O that was chosen at random, apart from its cell's others", "that_O_in_the_perfect_film": {"its_metals_(and_how_many_O_each_has)": "Ga at 1.85 Å (4 O), Zn at 1.96 Å (4 O), Zn at 2.05 Å (4 O), In at 2.63 Å (5 O)", "Bader_charge_e": -1.31, "electron's_potential_energy_over_the_mean_at_O_eV": 0.03, "atoms_within_3.5_Å_xyz": "O 0.00 0.00 0.00; Ga 1.60 -0.07 0.92; Zn -0.06 -1.75 -0.88; Zn 0.07 1.47 -1.43; In -2.58 0.17 -0.50; O 1.13 -1.36 2.19; O -1.97 -1.73 -1.14; O -1.66 1.06 -2.15; O 2.97 -0.44 -0.31; O 0.36 3.03 -0.25; O 2.27 1.39 1.79; O 1.68 1.28 -2.52; O 1.12 -1.97 -2.39; O -2.79 1.72 0.91"}, "cell's_gap_eV": {"r²SCAN": 1.45, "HSE06": 2.64, "DD-PBE0": 3.71, "HISS": 3.54, "HSE06, relaxed": 2.67}, "calculated_static_permittivity_in_the_correction": 11.7, "charges": [{"charge": "+2", "starting_structures": "27, of which 4 went to another place or bonding", "has_settled_at_another_O_site": {"its_metals_(and_how_many_O_each_has)": "Zn at 2.01 Å (4 O), Zn at 2.08 Å (5 O), Zn at 2.11 Å (4 O), In at 2.23 Å (6 O)", "Bader_charge_e": -1.27, "electron's_potential_energy_over_the_mean_at_O_eV": 0.45}, "from_the_chosen_site_Å": 4.1, "film's_change": {"furthest_move": "O by 2.88 Å", "move_over_0.5_Å": "5 O and 2 Zn", "bonds_broken": "1 In–O and 5 Zn–O", "bonds_made": "1 Ga–O and 4 Zn–O"}, "atoms_within_3.5_Å_xyz": "O 0.18 1.49 -0.27; Zn 1.61 1.20 0.98; In 0.72 0.85 -2.16; O -0.79 -1.76 1.61; O 1.12 -1.16 -1.98; Zn 0.63 -2.56 -0.82; O 1.93 -0.43 1.99; Ga -0.87 2.85 0.50; Zn -2.54 -0.92 1.38; Zn -2.60 1.31 -1.24; O -3.18 -0.51 -0.42; O -1.39 1.13 -2.74; Zn 0.40 -1.34 3.00; O -1.41 2.20 2.10; Zn -2.36 -1.90 -1.49", "formation_energy_eV": {"r²SCAN": 2.5, "HSE06": 2.66, "DD-PBE0": 3.57, "HISS": 3.47, "HSE06, relaxed": 2.71}, "of_which_the_images'_correction_in_r²SCAN_eV": 0.45, "formation_energy_at_the_chosen_site,_before_it_settles_eV": {"r²SCAN": 3.45, "HSE06": 3.67, "DD-PBE0": 4.61, "HISS": 4.63, "HSE06, relaxed": 3.71}}, {"charge": "+1", "starting_structures": "3, of which 2 gave electrons to the conduction band", "trapped_electrons": {"of_the_highest_filled_level": "Ga with 3 O has 23% (and gains 0.46 e), Zn with 3 O has 16% (and gains 0.19 e), Zn with 3 O has 4% (and gains 0.07 e)", "closest_of_those_metals": "Ga–Zn at 2.88 Å, against 2.97 in the perfect film"}, "film's_change": {"furthest_move": "Zn by 0.27 Å"}, "trapped_electrons'_Kohn–Sham_level_eV": {"r²SCAN": -1.08, "HSE06": -1.77, "DD-PBE0": -2.75, "HISS": -2.4, "HSE06, relaxed": -1.67}, "formation_energy_eV": {"r²SCAN": 4.58, "HSE06": 4.68, "DD-PBE0": 5.2, "HISS": 5.43, "HSE06, relaxed": 4.7}, "of_which_the_images'_correction_in_r²SCAN_eV": 0.14}, {"charge": "0", "starting_structures": "32, of which 6 gave electrons to the conduction band", "trapped_electrons": {"of_the_highest_filled_level": "Ga with 3 O has 17% (and gains 0.69 e), Zn with 3 O has 14% (and gains 0.34 e), Zn with 3 O has 8% (and gains 0.19 e)", "closest_of_those_metals": "Ga–Zn at 2.56 Å, against 2.97 in the perfect film"}, "film's_change": {"furthest_move": "Zn by 0.24 Å"}, "atoms_within_3.5_Å_xyz": "Ga 1.51 -0.12 0.71; Zn 0.00 -1.52 -0.81; Zn 0.18 1.33 -1.29; O -1.91 -1.63 -1.06; O 1.10 -1.32 2.14; O -1.52 1.02 -2.08; In -2.75 0.24 -0.59; O 0.34 2.99 -0.23; O 2.24 1.30 1.67; O 3.10 -0.49 -0.31; O 1.11 -1.94 -2.37; O 1.71 1.26 -2.51; O -2.82 1.71 0.91", "trapped_electrons'_Kohn–Sham_level_eV": {"r²SCAN": -1.1, "HSE06": -1.85, "DD-PBE0": -2.82, "HISS": -2.46, "HSE06, relaxed": -1.8}, "formation_energy_eV": {"r²SCAN": 3.87, "HSE06": 3.68, "DD-PBE0": 3.76, "HISS": 4.11, "HSE06, relaxed": 3.68}}], "level_(+2/0)_from_the_conduction_edge_eV": {"r²SCAN": 0.69, "HSE06": 0.51, "DD-PBE0": 0.1, "HISS": 0.32, "HSE06, relaxed": 0.48}, "stable_charge_at_the_conduction_edge,_before_any_hop": {"r²SCAN": "+2", "HSE06": "+2", "DD-PBE0": "+2", "HISS": "+2", "HSE06, relaxed": "+2"}, "those_methods_agree_on_it": true, "levels_with_every_charge_at_the_chosen_site_eV": {"(+2/0)": {"r²SCAN": 0.21, "HSE06": 0.01, "DD-PBE0": -0.43, "HISS": -0.26, "HSE06, relaxed": -0.01}, "(+2/+1)": {"r²SCAN": 1.12, "HSE06": 1.01, "DD-PBE0": 0.59, "HISS": 0.8, "HSE06, relaxed": 1.0}, "(+1/0)": {"r²SCAN": -0.71, "HSE06": -1.0, "DD-PBE0": -1.44, "HISS": -1.32, "HSE06, relaxed": -1.03}}, "correlation_energy_U_there,_the_second_electron's_level_less_the_first's_eV": {"r²SCAN": -1.83, "HSE06": -2.02, "DD-PBE0": -2.03, "HISS": -2.13, "HSE06, relaxed": -2.02}, "note_on_the_runs": "A run of rough relaxations has up to four, with the time of all and the steps of the longest.", "run_times": ["rough r²SCAN relaxations of a search, in our DFT code, 25 runs (153 to 154 atoms): 30 to 641 s each on 8 vCPUs (AMD EPYC, Intel Xeon).", "relaxations with a learned potential, and not DFT, 2 runs (153 atoms): 5 to 6 s each on one shared H100.", "rough r²SCAN relaxations of a search, in our DFT code, 10 runs (153 to 154 atoms): 99 to 1,798 s each on 4 vCPUs (AMD EPYC, Intel Xeon).", "r²SCAN relaxation and single point, in our DFT code, 4 runs (153 atoms): 125 to 397 s each on 8 vCPUs (AMD EPYC, Intel Xeon).", "single points in HSE06, DD-PBE0, HISS, with the search for lower states, in our DFT code, 4 runs (153 atoms): 46 to 132 s each on one H100.", "HSE06 relaxation and single point, in our DFT code, 4 runs (153 atoms): 21 to 62 s each on one H100.", "the molecule O₂ in each method, in our DFT code (2 atoms): 270 s on 8 vCPUs (AMD EPYC).", "r²SCAN force constants by finite differences, in our DFT code (154 atoms): 166 s on 8 vCPUs (AMD EPYC).", "r²SCAN relaxation and single point, in our DFT code (154 atoms): 11 s on one H200.", "single points in HSE06, DD-PBE0, HISS, with the search for lower states, in our DFT code (154 atoms): 33 s on one H200.", "HSE06 relaxation and single point, in our DFT code (154 atoms): 37 s on one H200.", "single points in r²SCAN, HSE06, DD-PBE0, HISS, with the search for lower states, in our DFT code (154 atoms): 103 s on one H200.", "single points in HSE06, with the search for lower states, in our DFT code (154 atoms): 30 s on one H200."]}